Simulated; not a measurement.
{"formula": "Tl3Mn2PuSe6", "space_group": "C2/m", "property": "Bader charges", "method": {"name": "r²SCAN+rVV10, with Bader's analysis of the density", "program": "our DFT code", "known_error": "In our tests on over 100 crystals, our DFT code's and VASP's mean charges of an element differed by 0.01 e in the median, and by about 0.3 e at most, in perchlorates, where our DFT code's match a calculation with all the electrons."}, "notes": ["A Bader charge is not an oxidation state: in a salt it's usually smaller, and in an alloy it also counts how the atoms share the space.", "Our own script averages the atoms' charges, and gives any maximum of the density on a bond between two like atoms of a non-metal or metalloid to those atoms.", "Electrons between the atoms, as in an electride, count as an atom's unless the density has a maximum there.", "The values leave out spin–orbit coupling.", "The remaining notes are on the crystal's structure and ground state.", "A partly filled 5f shell has several states in r²SCAN, and a calculation can end in one that is up to 0.1 eV per atom above the lowest, with another gap and another ranking of the magnetic orders.", "r²SCAN puts the filled 5f levels of plutonium too high and the empty ones too low, which can close a gap, and then makes its magnetic order unreliable.", "Without a U, r²SCAN+rVV10 can turn an insulating sulfide or selenide with moments into a metal, as r²SCAN did GaV₄S₈ in our tests, though most such metals had no gap in HSE06 either.", "r²SCAN+rVV10 can give a metal moments that are too large, or that the real one lacks, and can choose the wrong order."], "caution": "The crystal's structure or ground state is in some doubt; see the notes after the results.", "structure": {"cell": {"a": 6.93, "b": 11.606, "c": 7.955, "beta": 106.62}, "sites": [["Tl", "2a", 0, 0, 0], ["Tl", "4g", 0, 0.3415, 0], ["Mn", "4h", 0, 0.1695, 0.5], ["Pu", "2d", 0, 0.5, 0.5], ["Se", "4i", 0.2067, 0, 0.6879], ["Se", "8j", 0.239, 0.3236, 0.7006]], "relaxed_in": "r²SCAN+rVV10", "starting_structure": "a calculated one from the Alexandria database"}, "values": {"mean_charges_e": {"Tl": 0.53, "Mn": 1.19, "Pu": 1.77, "Se": -0.96}, "mean_basin_volumes_Å3": {"Tl": 28.9, "Mn": 12.1, "Pu": 20.1, "Se": 29.3}}, "ground_state": {"method": "r²SCAN+rVV10", "program": "our DFT code", "energy_above_hull_meV_per_atom": 19, "magnetic_order": "ferromagnetic"}, "notes_on_the_results": {"notes": ["The remaining notes are on the crystal's structure and ground state.", "The ground state's moments on plutonium are the spins alone, without the orbital moments that spin–orbit coupling brings. The real moments on plutonium, and their order, may be quite different, or they may vanish."]}, "run_times": {"this_property": ["Our DFT code, r²SCAN+rVV10 single point with Bader charges (12 atoms, 336 k-points, spin-polarised): 5.8 min on 16 vCPUs (Intel Xeon)."]}}